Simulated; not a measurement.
{"formula": "KPb2CeSe4", "space_group": "P2/m", "property": "effective masses", "method": {"name": "r²SCAN+rVV10 without spin–orbit coupling or phonons, as the bare bands' conductivity masses, averaged over each edge's carriers at 300 K", "program": "The DFT code and BoltzTraP2 26.3.1"}, "notes": ["A carrier's mass is the harmonic mean over directions.", "The distance to the next band is the least at one k-point, among the states within 0.1 eV of the edge.", "The moments are held in their order, which a real crystal may have lost at 300 K. Another order, even of nearly the same energy, can halve or double a heavy mass.", "Values are capped at 50 mₑ. A heavier mass is only rough, and the interpolation's noise can make it far too light.", "The remaining notes are on the crystal's structure and ground state.", "r²SCAN leaves the 4f electron of trivalent Ce at the Fermi level, which can make an insulator a metal. A partly filled 4f shell has several states in r²SCAN, and a calculation can end in one that is up to 0.1 eV per atom above the lowest.", "The ground state's two gaps alone don't show whether spin–orbit coupling has inverted the bands.", "With spin–orbit coupling a gap in r²SCAN+rVV10 is usually too narrow, unless the bands are inverted, so it needn't be nearer the real one than the gap without.", "r²SCAN+rVV10 can choose the wrong magnetic order, or give one to a crystal that really has none."], "caution": "Some of these results are doubtful; see the notes after them.", "values": {"electron_mass_mₑ": 8.6, "electron_masses_by_direction_mₑ": {"along b": 3.7, "at 20° from c": 25, "at 20° from the normal to the bc plane": 27}, "electron_density_of_states_mass_mₑ": 13, "effective_density_of_conduction_states_at_300_K_per_cm3": 1.2e+21, "distance_to_the_next_conduction_band_of_its_spin_eV": 0.0, "hole_mass_mₑ": "over 50", "hole_masses_by_direction_mₑ": {"along b": "over 50", "at 6° from the normal to the bc plane": "over 50", "at 6° from c": "over 50"}, "hole_density_of_states_mass_mₑ": 27, "effective_density_of_valence_states_at_300_K_per_cm3": 3.6e+21, "distance_to_the_next_valence_band_of_its_spin_eV": 0.43}, "structure": {"cell": {"a": 7.571, "b": 4.364, "c": 7.557, "beta": 108.56}, "sites": [["K", "1a", 0, 0, 0], ["Pb", "1e", 0.5, 0.5, 0], ["Pb", "1g", 0.5, 0, 0.5], ["Ce", "1f", 0, 0.5, 0.5], ["Se", "2m", 0.2435, 0, 0.7356], ["Se", "2n", 0.2521, 0.5, 0.2685]], "relaxed_in": "r²SCAN+rVV10", "starting_structure": "a calculated one from the Alexandria database"}, "ground_state": {"method": "r²SCAN+rVV10", "program": "dft", "energy_above_hull_meV_per_atom": 62, "magnetic_order": "antiferromagnetic", "kind_of_order_is_decided_in_this_method": false}, "notes_on_the_results": {"notes": ["Spin–orbit coupling, which is left out, takes much of r²SCAN+rVV10's gap, so the real masses may be far from these, and even several times lighter.", "Holes: 1900 mₑ along b, 2500 at 6° from the normal to the bc plane and 5200 at 6° from c, with a harmonic mean of 2700. Their density-of-states mass, with all bands and valleys, is 27.2 mₑ. At the edge's own wavevector, the next band of its spin lies 0.43 eV lower. Among the states within 0.1 eV of the edge, that vertical distance is no smaller.", "The gap of these bands, 0.99 eV, is well under HSE06's, 1.83, so their edges may be other states than the real ones, or have other shapes.", "The conduction band may be cerium's 4f, which r²SCAN misplaces.", "The magnetic cell is twice as large as the crystal's primitive cell. That folds the bands, so the next band can be the same one, brought from another wavevector.", "The remaining notes are on the crystal's structure and ground state.", "The magnetic order is undecided, since the states that were compared may fill their orbitals differently.", "Beside the open 4f shell of trivalent Ce, the gap in r²SCAN+rVV10 usually opens at the 4f levels, and one of this size was typically a third of HSE06's in our tests."], "on_the_method": {"known_error": "We have no test on magnets or on bands as narrow as its electrons' and holes', whose masses depend strongly on the functional, and whose real carriers often hop as small polarons."}}, "run_times": {"this_property": ["r²SCAN+rVV10 single point with band energies, 7 runs (16 atoms, 75 k-points, spin-polarised): from 41 s (bands at 1 k-point) to 9.5 min (bands at 320 k-points) on 16 vCPUs (Intel Xeon), summing to 25 min.", "BoltzTraP2, band interpolation and Boltzmann transport (16 atoms, 12 bands, 560 irreducible k-points): 20 s on 4 vCPUs (Intel Xeon).", "Together these used 6.8 vCPU-hours."]}}